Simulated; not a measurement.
{"material": "amorphous Pr₀.₇La₀.₃O₀.₉₁N₀.₃₉ on GaN", "family": "amorphous insulators on GaN and silicon carbide", "design": {"channel": "GaN", "host": "Pr", "guest": "La", "share": 0.3, "nitrogen": 0.3}, "what": "one cell of amorphous Pr₀.₇La₀.₃O₀.₉₁N₀.₃₉", "formula": "La12Pr28N16O36", "method": "Quenched from the melt with the learned potential PET-MAD, which also gave the vibrations, and relaxed with its cell in r²SCAN (our DFT code). The gap with vibrations is from one snapshot, so its difference from the gap at rest is noisy. A gap is at Γ. It passes over one filled level for every 20 anions, and up to as many empty ones that are spread over fewer than ten atoms. The optical permittivity is from r²SCAN in VASP.", "check_against_measurements": {"summary": "Barriers for holes were compared with 18 photoemission values from three groups, mostly of simple oxides on GaN. A change of insulator within one group's values was 0.63 eV off, against 1.03 eV for predicting no change, but among the metal oxides alone it was hardly better than predicting no change. Barriers for electrons failed the same check (1.6 eV off, no better than no change), and oxynitrides, the interface's own dipole and the other properties are unchecked.", "properties": {"barrier for holes": {"bar": "missed, with an error in a change of 0.63 eV, where 0.5 was allowed and predicting no change gives 1.03", "least_change_taken_as_resolved": "0.65 eV"}}, "failed": {"barrier for electrons": "an error in a change of 1.63 eV, against a bar of 0.50 and 1.60 for predicting no change"}}, "known_limit": "Against 12 measured cases on GaN and SiC, ten of this method's conduction edges were within about 0.8 eV, as often high as low. MgO's was about 3 eV too low, and that of an oxide of Al and Ti 1.5 eV too high. So a change in the barrier for electrons between insulators was no better than predicting none. Where our DFT code holds a lanthanide's 4f shell in the core, it uses pslibrary's PAW files with an added f projector. That projector was set by agreement with VASP, so a repeat in VASP isn't wholly independent.", "caveats": ["The learned potential treated Pr as La. DFT has Pr with its 4f shell in the core, so the edges leave out any 4f levels.", "By our own rule, a cell is partly crystallised if its cations' strongest Bragg peak is over half a perfect crystal's. Glassy ones have 0.15 to 0.4 of it, and some lie between.", "The hybrid's gaps of these glasses can miss those of real films by about 2 eV either way. Silica's is 9.9 eV against a measured 8.9 (Afanas'ev and Stesmans, 2000), and MgO's barriers on GaN are 2.3 eV for holes and 0.1 for electrons, against a measured 1.2 and 2.8 (Supardan and colleagues, 2019)."], "quench_ps": 14.4, "partly_crystallised": false, "density_g_cm3": 6.083, "optical_permittivity_zz": 5.133, "gap_ev": {"r2scan": 2.081, "hse06": 2.731, "dielectric_dependent_pbe0": 3.068, "dielectric_dependent_pbe0_with_vibrations": 2.89}, "cations": {"La": {"anions_around": 5.583, "median_bond_angstrom": 2.477}, "Pr": {"anions_around": 5.679, "median_bond_angstrom": 2.445}}, "largest_force_left_ev_angstrom": 0.457, "structure_from_learned_potential": {"lattice_angstrom": [[12.172, 0.0, 0.0], [0.0, 12.172, 0.0], [0.0, 0.0, 12.172]], "sites_fractional": [["O", 0.9126, 0.4641, 0.7548], ["Pr", 0.0686, 0.608, 0.1797], ["Pr", 0.0418, 0.4886, 0.4423], ["Pr", 0.855, 0.0086, 0.2079], ["O", 0.1127, 0.7433, 0.0619], ["La", 0.8177, 0.0588, 0.657], ["Pr", 0.7722, 0.5078, 0.3042], ["Pr", 0.5734, 0.4623, 0.1276], ["N", 0.9953, 0.1375, 0.2716], ["Pr", 0.1932, 0.7553, 0.8916], ["O", 0.0438, 0.6777, 0.3763], ["N", 0.0531, 0.1345, 0.739], ["O", 0.5352, 0.8902, 0.0743], ["La", 0.6549, 0.7645, 0.163], ["Pr", 0.0617, 0.0979, 0.4463], ["O", 0.7672, 0.8868, 0.5783], ["O", 0.5289, 0.6266, 0.0459], ["O", 0.2546, 0.0177, 0.5752], ["N", 0.9995, 0.7655, 0.8055], ["Pr", 0.3533, 0.1171, 0.4388], ["Pr", 0.0576, 0.6145, 0.6925], ["O", 0.4795, 0.0345, 0.3322], ["O", 0.9288, 0.3352, 0.9677], ["Pr", 0.1732, 0.8201, 0.4323], ["O", 0.2371, 0.9479, 0.8087], ["N", 0.8833, 0.5644, 0.1377], ["O", 0.8575, 0.9703, 0.836], ["Pr", 0.3944, 0.9037, 0.2169], ["O", 0.651, 0.1077, 0.557], ["O", 0.5816, 0.5598, 0.3186], ["La", 0.8859, 0.7867, 0.4526], ["O", 0.7377, 0.194, 0.7695], ["O", 0.4855, 0.8294, 0.5311], ["N", 0.3812, 0.7648, 0.8558], ["O", 0.3985, 0.2664, 0.3188], ["Pr", 0.7276, 0.2603, 0.9495], ["Pr", 0.5691, 0.1736, 0.2161], ["N", 0.6735, 0.3414, 0.2771], ["O", 0.1903, 0.4941, 0.0684], ["O", 0.0866, 0.4193, 0.2734], ["Pr", 0.7579, 0.2456, 0.4347], ["Pr", 0.2574, 0.359, 0.1987], ["N", 0.7794, 0.877, 0.0757], ["N", 0.4092, 0.3846, 0.0767], ["Pr", 0.8489, 0.5219, 0.9427], ["La", 0.351, 0.5284, 0.956], ["Pr", 0.2544, 0.1427, 0.731], ["O", 0.393, 0.256, 0.5843], ["O", 0.8771, 0.6583, 0.6], ["Pr", 0.4529, 0.6821, 0.4116], ["La", 0.7991, 0.7886, 0.7432], ["Pr", 0.5585, 0.2127, 0.682], ["O", 0.5391, 0.8143, 0.2999], ["La", 0.9706, 0.1125, 0.9237], ["Pr", 0.4237, 0.9422, 0.9196], ["La", 0.3159, 0.4396, 0.6728], ["O", 0.3929, 0.5155, 0.5005], ["N", 0.1199, 0.427, 0.6078], ["Pr", 0.9835, 0.3054, 0.6672], ["O", 0.9077, 0.1799, 0.5359], ["La", 0.7687, 0.5021, 0.6334], ["Pr", 0.946, 0.8237, 0.9959], ["Pr", 0.9676, 0.2953, 0.1666], ["Pr", 0.0757, 0.9228, 0.6954], ["La", 0.1559, 0.0634, 0.1529], ["La", 0.627, 0.9394, 0.4321], ["Pr", 0.5551, 0.6701, 0.8605], ["O", 0.334, 0.0348, 0.0668], ["N", 0.8574, 0.4315, 0.4647], ["O", 0.6892, 0.4421, 0.9762], ["La", 0.3551, 0.8519, 0.6677], ["O", 0.4485, 0.5161, 0.7935], ["N", 0.011, 0.9268, 0.5], ["Pr", 0.391, 0.2152, 0.9759], ["N", 0.1428, 0.2499, 0.0822], ["N", 0.281, 0.3156, 0.8375], ["O", 0.4381, 0.1007, 0.7988], ["O", 0.7109, 0.0904, 0.3152], ["La", 0.6866, 0.9853, 0.9599], ["O", 0.8246, 0.1357, 0.0582], ["N", 0.0177, 0.9849, 0.052], ["O", 0.7348, 0.6181, 0.7963], ["O", 0.7675, 0.8476, 0.32], ["Pr", 0.123, 0.3816, 0.9239], ["O", 0.1866, 0.5603, 0.8334], ["O", 0.2264, 0.0082, 0.3337], ["Pr", 0.5038, 0.3911, 0.4268], ["O", 0.6367, 0.3567, 0.5639], ["O", 0.6267, 0.8531, 0.8314], ["N", 0.5763, 0.1663, 0.0212], ["N", 0.1902, 0.7662, 0.6214], ["O", 0.3097, 0.7575, 0.3127]]}, "structure_after_r2scan": {"lattice_angstrom": [[12.649, -0.589, 0.569], [-0.589, 11.758, -0.082], [0.569, -0.082, 11.822]], "sites_fractional": [["O", 0.8539, 0.4168, 0.7957], ["Pr", 0.1591, 0.6617, 0.1871], ["Pr", 0.0234, 0.5088, 0.4281], ["Pr", 0.8337, 0.0077, 0.203], ["O", 0.2535, 0.8337, 0.0811], ["La", 0.7902, 0.0196, 0.6625], ["Pr", 0.7522, 0.4867, 0.2787], ["Pr", 0.5473, 0.4433, 0.14], ["N", 0.9292, 0.1511, 0.317], ["Pr", 0.1758, 0.7206, 0.9104], ["O", 0.0404, 0.705, 0.3619], ["N", 0.0822, 0.1456, 0.7617], ["O", 0.5275, 0.8915, 0.0643], ["La", 0.6369, 0.7461, 0.1466], ["Pr", 0.0271, 0.1111, 0.4614], ["O", 0.7289, 0.8302, 0.5689], ["O", 0.5583, 0.6043, 0.0302], ["O", 0.2411, 0.0078, 0.5874], ["N", 0.9811, 0.7376, 0.8209], ["Pr", 0.3326, 0.1193, 0.4366], ["Pr", 0.0536, 0.6101, 0.6824], ["O", 0.4584, 0.0191, 0.3552], ["O", 0.98, 0.3348, 0.9941], ["Pr", 0.1535, 0.842, 0.447], ["O", 0.2218, 0.9262, 0.8331], ["N", 0.0298, 0.6683, 0.0624], ["O", 0.8893, 0.9648, 0.821], ["Pr", 0.3919, 0.8906, 0.2175], ["O", 0.648, 0.0769, 0.5643], ["O", 0.5729, 0.5521, 0.332], ["La", 0.8702, 0.7778, 0.4454], ["O", 0.706, 0.1526, 0.8025], ["O", 0.4752, 0.8021, 0.5417], ["N", 0.3946, 0.7492, 0.8247], ["O", 0.4173, 0.2631, 0.3104], ["Pr", 0.7466, 0.293, 0.9597], ["Pr", 0.562, 0.1622, 0.2194], ["N", 0.6469, 0.3208, 0.306], ["O", 0.254, 0.588, 0.013], ["O", 0.1141, 0.4636, 0.2544], ["Pr", 0.7665, 0.2241, 0.4259], ["Pr", 0.2763, 0.3676, 0.253], ["N", 0.7679, 0.8576, 0.0483], ["N", 0.3762, 0.4174, 0.0875], ["Pr", 0.9356, 0.5265, 0.9601], ["La", 0.4198, 0.569, 0.9242], ["Pr", 0.2697, 0.151, 0.7454], ["O", 0.3819, 0.2479, 0.5839], ["O", 0.8959, 0.6286, 0.5873], ["Pr", 0.4207, 0.6545, 0.4153], ["La", 0.8104, 0.7545, 0.7534], ["Pr", 0.5664, 0.186, 0.6973], ["O", 0.5187, 0.7927, 0.2942], ["La", 0.9677, 0.1261, 0.9366], ["Pr", 0.3865, 0.9215, 0.9389], ["La", 0.295, 0.4334, 0.6329], ["O", 0.3402, 0.4642, 0.4255], ["N", 0.0963, 0.4215, 0.5848], ["Pr", 0.9911, 0.3021, 0.7073], ["O", 0.8886, 0.1879, 0.5829], ["La", 0.7708, 0.4675, 0.6367], ["Pr", 0.9426, 0.8278, 0.0041], ["Pr", 0.9986, 0.3018, 0.1932], ["Pr", 0.0639, 0.933, 0.721], ["La", 0.1684, 0.0461, 0.1496], ["La", 0.6132, 0.9182, 0.4258], ["Pr", 0.5543, 0.7227, 0.6884], ["O", 0.3638, 0.0645, 0.1023], ["N", 0.8614, 0.4192, 0.4], ["O", 0.7775, 0.4632, 0.0806], ["La", 0.3273, 0.8556, 0.6666], ["O", 0.4468, 0.5537, 0.6154], ["N", 0.9773, 0.9269, 0.5348], ["Pr", 0.3959, 0.2339, 0.9926], ["N", 0.1674, 0.244, 0.1289], ["N", 0.3092, 0.3387, 0.8325], ["O", 0.4267, 0.0921, 0.8258], ["O", 0.6877, 0.0733, 0.3075], ["La", 0.6808, 0.9801, 0.9486], ["O", 0.7893, 0.1317, 0.0492], ["N", 0.0061, 0.0072, 0.0705], ["O", 0.6836, 0.603, 0.7301], ["O", 0.7638, 0.8392, 0.3107], ["Pr", 0.1832, 0.3986, 0.969], ["O", 0.1077, 0.5241, 0.8428], ["O", 0.1833, 0.0313, 0.3498], ["Pr", 0.5114, 0.3831, 0.4466], ["O", 0.6381, 0.3351, 0.5778], ["O", 0.6645, 0.8686, 0.7917], ["N", 0.5717, 0.2721, 0.0351], ["N", 0.1787, 0.7539, 0.6171], ["O", 0.2852, 0.7483, 0.3282]]}, "run_times": ["r²SCAN and HSE06 on the channel's crystal in our DFT code (4 atoms): 11 s on 16 vCPUs (Intel Xeon).", "melt, quench and vibrations of the glass with PET-MAD, 6 runs (92 atoms): 854 to 1,510 s each on 4 vCPUs (AMD EPYC, Intel Xeon).", "r²SCAN relaxation of the glass in our DFT code, 6 runs (92 atoms): 516 to 866 s each on 16 vCPUs (AMD EPYC, Intel Xeon).", "levels of the glass in our DFT code, once with HSE06 and twice with dielectric-dependent PBE0, 6 runs (92 atoms): 494 to 630 s each on 16 vCPUs (Intel Xeon).", "melt and quench of the insulator on the channel with PET-MAD, 10 runs (275 atoms): 688 to 1,567 s each on 16 vCPUs (AMD EPYC, Intel Xeon).", "r²SCAN relaxation of the stack in our DFT code, 10 runs (365 atoms): 787 to 1,278 s each on 16 vCPUs (AMD EPYC, Intel Xeon)."]}